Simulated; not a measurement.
{"formula": "Na4PbCl6", "space_group": "Cmcm", "property": "refractive index and optical absorption", "method": {"name": "r²SCAN with spin–orbit coupling, by independent particles, with the shift that would give HSE06's gap without the coupling, and without excitons, local fields or phonons", "program": "dft", "known_error": "In our tests it missed 15 measured gaps of compounds of Tl, Pb or Bi by 0.4 eV on average, mostly too low, and eight refractive indices were 4% too high."}, "notes": ["Each transition is smeared by 0.1 eV, which limits how well an onset is placed.", "In our tests on five halides of Tl or Pb, HSE06's gap with the coupling was 0.4 to 1.0 eV narrower than the measured one.", "The remaining notes are on the crystal's structure and ground state.", "Without spin–orbit coupling, the gap in r²SCAN of a halide of Tl or Pb is typically about 10% too narrow.", "With spin–orbit coupling a gap in r²SCAN is usually too narrow, so it needn't be nearer the real one than the gap without."], "values": {"refractive_index_at_long_wavelengths": 1.78, "electronic_permittivity": 3.17, "refractive_index_at_589_nm": 1.83, "refractive_index_at_589_nm_by_polarisation": {"along a": 1.87, "along b": 1.82, "along c": 1.8}, "birefringence_at_long_wavelengths": 0.062, "birefringence_at_589_nm": 0.069, "abbe_number": 24, "onset_of_direct_absorption_at_1_per_μm_eV": 4.5, "onset_above_band_gap_eV": 0.15, "onset_of_direct_absorption_at_10_per_μm_eV": 4.54, "direct_absorption_at_589_nm_per_μm": 0, "efficiency_of_an_ideal_solar_cell_0.5_μm_thick_by_direct_absorption_percent": 0.0}, "structure": {"cell": {"a": 3.98, "b": 13.091, "c": 20.036}, "sites": [["Na", "8f", 0, 0.0946, 0.125], ["Na", "8f", 0, 0.3605, 0.0397], ["Pb", "4c", 0, 0.8424, 0.25], ["Cl", "4a", 0, 0, 0], ["Cl", "4c", 0, 0.1838, 0.25], ["Cl", "8f", 0, 0.2704, 0.5874], ["Cl", "8f", 0, 0.4506, 0.1633]], "relaxed_in": "r²SCAN", "starting_structure": "a calculated one from the Alexandria database"}, "ground_state": {"method": "r²SCAN", "program": "dft", "energy_above_hull_meV_per_atom": 12, "magnetic_order": "none"}, "notes_on_the_results": {"notes": ["Every transition is moved up by 0.59 eV, which without the coupling would make the least direct gap 5.38 eV, as in HSE06. The coupling narrows r²SCAN's least direct gap by 0.88 eV, to 3.90 eV, which the shift makes 4.50 eV. It narrows r²SCAN's band gap by 0.88 eV, and the same change turns the 5.23 eV in HSE06 into 4.35 eV.", "All polarisations reach 1 per μm together, at 4.50 eV.", "Up to 11 eV, the mean ε₂, smoothed by 0.1 eV, has peaks of 2.1 at 4.7 eV, 2.2 at 5.5 eV and 4.0 at 6.9 eV.", "Without the coupling, by the same functional and shift, absorption would reach 1 per μm at 5.38 eV, which is 0.15 eV above its band gap of 5.23 eV; the spread between polarisations would be 0.16 eV; the index at 589 nm would be 1.80; the Abbe number would be 29.3; a film's efficiency would be 0.0%."]}, "run_times": {"this_property": ["r²SCAN single point (22 atoms, 24 k-points): 11 s on 4 vCPUs (Intel Xeon).", "HSE06 single point with band energies (22 atoms, 15 k-points, bands at 7 k-points): 21 s on 16 vCPUs (AMD EPYC).", "r²SCAN+SOC single point with band energies (22 atoms, 24 k-points, with a search for the band edges over many further k-points): 13 s on 16 vCPUs (AMD EPYC).", "r²SCAN+SOC single point with independent-particle optics (22 atoms, 40 k-points, 1,080-point k-mesh for the optics, 376 bands): 12 min on 16 vCPUs (AMD EPYC).", "r²SCAN single point with independent-particle optics (22 atoms, 40 k-points, 1,080-point k-mesh for the optics, 188 bands): 53 s on 16 vCPUs (AMD EPYC).", "r²SCAN single point with independent-particle optics (22 atoms, 40 k-points, 20-point k-mesh for the optics, 188 bands, k·p interpolation between the k-points): 73 s on 4 vCPUs (Intel Xeon).", "Together these used 3.6 vCPU-hours."]}}